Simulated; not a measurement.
{"formula": "CsTaV2O8", "space_group": "P2_1/m", "property": "relaxed structure and formation energy", "method": {"name": "r²SCAN", "program": "dft", "known_error": "On oxides and halides in our tests, it missed measured formation enthalpies by 0.07 eV per atom and volumes by 1% on average. Its competing phases and elements may have used any of our builds. Put on one zero, their energies agreed within 0.13 meV per atom in nine of ten, but about one magnetic run in fifty ended in another state."}, "notes": ["The values with spin–orbit coupling rest on a further run, with no atom moved. All the others leave it out.", "The hull is built from a list of measured and predicted phases of these elements, in the same method. Most of those were relaxed by a learned potential and then loosely by DFT, which in a few left the potential's cell as it was.", "In our tests the cohesive energies of 22 transition metals missed by 0.4 eV per atom on average, and a compound carries its elements' errors in proportion.", "A label such as Cs1 counts that element's sites, in the structure's order.", "The formation energy is relative to bcc Cs, bcc Ta, bcc V and O₂ molecules.", "In a chromate or an alkali metal's vanadate, the gap in r²SCAN can be too wide, as four were by 15 to 23% in our tests."], "values": {"formation_energy_eV_per_atom": -2.74, "energy_above_hull_meV_per_atom": 5, "cohesive_energy_eV_per_atom": 6.13, "band_gap_eV": 3.13, "gap_is_direct": false, "least_direct_gap_eV": 3.16, "density_g_per_cm3": 4.39, "volume_Å3_per_atom": 17.13, "magnetic_order": "none", "formation_energy_with_spin_orbit_eV_per_atom": -2.739, "band_gap_with_spin_orbit_eV": 3.12, "least_direct_gap_with_spin_orbit_eV": 3.15, "dimensions_of_bonding": 3, "is_polar": false, "nearest_neighbours_Å": {"V–O": 1.6, "Ta–O": 1.92, "Cs–O": 3.04}, "neighbours": {"Cs1": "10 O at 3.04 to 3.42 Å [2 more O at 3.91 Å]", "Cs2": "11 O at 3.06 to 3.58 Å [1 more O at 4.15 Å]", "Ta1 and Ta2": "6 O at 1.92 to 2.02 Å [TaO₆ octahedron, angles 86 to 92°]", "V1, V2, V3 and V4": "4 O at 1.60 to 1.79 Å [VO₄ tetrahedron, uneven bonds]", "O1, O9, O10, O11 and O12": "1 V at 1.72 to 1.75 Å, 1 Ta at 1.95 to 2.02 Å (V–O–Ta 144 to 170°) and 1 Cs at 3.25 to 3.58 Å", "O2 and O3": "1 V at 1.62 Å and 3 Cs at 3.04 to 3.19 Å", "O4": "1 V at 1.71 Å and 1 Ta at 2.00 Å (V–O–Ta 177°)", "O5": "1 V at 1.60 Å and 1 Cs at 3.25 Å", "O6": "2 Ta at 1.92 Å (163° apart) and 1 Cs at 3.46 Å", "O7": "1 V at 1.60 Å and 2 Cs at 3.45 Å", "O8": "2 V at 1.78 and 1.79 Å (151° apart) and 2 Cs at 3.42 Å"}, "shortest_distances_of_other_pairs_Å": {"V–V": 3.46, "Ta–V": 3.56, "Ta–Ta": 3.8, "Cs–V": 3.85}, "lowest_mixture_of_other_formulas": [{"formula": "TaVO5", "space_group": "Pnma", "share_of_atoms": 0.583, "formation_energy_eV_per_atom": -2.834, "structure_is_from": "the Materials Project"}, {"formula": "CsVO3", "space_group": "Pbcm", "share_of_atoms": 0.417, "formation_energy_eV_per_atom": -2.556, "structure_is_from": "the Materials Project"}], "energy_above_that_mixture_meV_per_atom": -22}, "structure": {"cell": {"a": 9.092, "b": 5.637, "c": 16.68, "beta": 105.85}, "sites": [["Cs", "2e", 0.0072, 0.25, 0.1092], ["Cs", "2e", 0.4666, 0.25, 0.3813], ["Ta", "2e", 0.5759, 0.25, 0.153], ["Ta", "2e", 0.9095, 0.25, 0.3487], ["V", "2e", 0.2084, 0.25, 0.5406], ["V", "2e", 0.292, 0.25, 0.9453], ["V", "2e", 0.6594, 0.25, 0.8387], ["V", "2e", 0.8921, 0.25, 0.7057], ["O", "2e", 0.1125, 0.25, 0.4364], ["O", "2e", 0.1185, 0.25, 0.9533], ["O", "2e", 0.3905, 0.25, 0.5494], ["O", "2e", 0.4188, 0.25, 0.0424], ["O", "2e", 0.7304, 0.25, 0.9378], ["O", "2e", 0.7216, 0.25, 0.2608], ["O", "2e", 0.7541, 0.25, 0.6219], ["O", "2e", 0.8168, 0.25, 0.7937], ["O", "4f", -0.0006, 0.0055, 0.2895], ["O", "4f", 0.1639, 0.5039, 0.5894], ["O", "4f", 0.3142, 0.5018, 0.888], ["O", "4f", 0.448, 0.0057, 0.1911]], "relaxed_in": "r²SCAN", "before_relaxation": {"source": "a calculated one from the Materials Project", "space_group": "P2_1/m", "cell": {"a": 9.307, "b": 5.712, "c": 16.995, "beta": 105.59}, "sites": [["Cs", "2e", 0.0089, 0.25, 0.1109], ["Cs", "2e", 0.4675, 0.25, 0.3832], ["Ta", "2e", 0.5823, 0.25, 0.1534], ["Ta", "2e", 0.9119, 0.25, 0.3488], ["V", "2e", 0.2099, 0.25, 0.544], ["V", "2e", 0.2944, 0.25, 0.9501], ["V", "2e", 0.6454, 0.25, 0.8322], ["V", "2e", 0.8836, 0.25, 0.7016], ["O", "2e", 0.1021, 0.25, 0.4421], ["O", "2e", 0.1202, 0.25, 0.9576], ["O", "2e", 0.3903, 0.25, 0.5478], ["O", "2e", 0.4191, 0.25, 0.0473], ["O", "2e", 0.7182, 0.25, 0.9314], ["O", "2e", 0.7361, 0.25, 0.256], ["O", "2e", 0.7475, 0.25, 0.6171], ["O", "2e", 0.8038, 0.25, 0.7878], ["O", "4f", 0.0087, 0.0071, 0.294], ["O", "4f", 0.1722, 0.505, 0.5951], ["O", "4f", 0.3173, 0.5034, 0.8931], ["O", "4f", 0.4627, 0.0067, 0.1963]]}}, "notes_on_the_results": {"notes": ["DFT reaches this structure both by itself and after a learned potential has taken the relaxation's first steps. No distortion of lower symmetry was looked for, except any that an order of spins or orbitals brings, so the crystal may be unstable against one.", "Through its 6 O, each Ta shares corners with 1 Ta (Ta–O–Ta 163°) and 5 V. Through their 4 O, V1 and V2 each share corners with 3 Ta. Through their 4 O, V3 and V4 each share corners with 2 Ta and 1 V (V–O–V 151°). That count leaves out Cs.", "The crystal lies 5 meV per atom above another structure of this formula, one from Alexandria in space group P-3m1. That structure has a formation energy of −2.745 eV per atom and 18.6 Å³ per atom, and is listed with 12 atoms in its primitive cell. On its own mesh of k-points, that structure's gap is 3.0 eV in r²SCAN.", "The relaxed crystal is itself among the listed phases, one from the Materials Project, and the Materials Project or the COD lists a sample in its space group.", "No moments survive from a start with parallel spins.", "The band gap is indirect, from the zone-boundary point k = (0.5, 0, −0.5) to the zone-boundary point k = (0.5, 0.5, 0). The least direct gap lies at a point near k = (0.46, 0.46, 0.18). Here k is in the reciprocal axes of the conventional cell."]}, "run_times": {"relaxation_and_ground_state": ["The learned potential PET-OMat, first guess at the structure, which DFT may not use (48 atoms): 16 s on 4 vCPUs (Intel Xeon).", "r²SCAN single point, 3 runs (48 atoms): from 18 s (12 k-points, spin-polarised) to 19 s (60 k-points) on 16 vCPUs (AMD EPYC), summing to 56 s.", "r²SCAN single point (48 atoms, 8 k-points): 17 s on 4 vCPUs (AMD EPYC).", "r²SCAN relaxation, 2 runs (48 atoms): 24 s (8 k-points, 9 steps) and 26 s (12 k-points, 7 steps) on 16 vCPUs (AMD EPYC).", "r²SCAN single point with band energies, 4 runs (48 atoms, 12 k-points): from 10 s (bands at 12 k-points) to 20 s (bands at 28 k-points) on 16 vCPUs (AMD EPYC), summing to 55 s.", "r²SCAN+SOC single point with band energies (48 atoms, 8 k-points, bands at 14 k-points): 48 s on 16 vCPUs (AMD EPYC).", "Together these used 58 vCPU-minutes."]}}